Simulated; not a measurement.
{"formula": "V12Rh3Ga", "space_group": "Pmmm", "property": "electric field gradients and quadrupole couplings", "method": {"name": "r²SCAN", "program": "dft", "known_error": "In our tests on 74 crystals, 83 quadrupole couplings of various elements lay typically 10% from the measured ones, and within 25% four times in five, though small ones can be far off."}, "notes": ["The gradients are for atoms at rest. Vzz is the tensor's principal value of largest size. A coupling is the size of eQVzz/h, for the isotope's tabulated quadrupole moment Q (Stone, IAEA, INDC(NDS)-0833, 2021). A site's number counts its element's sites in the structure's order."], "caution": "Some of these results are doubtful; see the notes after them.", "structure": {"cell": {"a": 4.735, "b": 4.745, "c": 9.516}, "sites": [["V", "2i", 0.2507, 0, 0], ["V", "2j", 0.2476, 0, 0.5], ["V", "2r", 0, 0.5, 0.1212], ["V", "2r", 0, 0.5, 0.3704], ["V", "4v", 0.5, 0.2497, 0.251], ["Rh", "1f", 0.5, 0.5, 0], ["Rh", "2q", 0, 0, 0.2478], ["Ga", "1h", 0.5, 0.5, 0.5]], "relaxed_in": "r²SCAN", "starting_structure": "a guess, made by putting other elements into another crystal's structure, and relaxing or resizing it with learned potentials"}, "values": {"sites": {"V1": {"Vzz_1e21_V_per_m2": 1.32, "asymmetry": 0.16, "isotope": "51V", "quadrupole_coupling_size_MHz": 1.66, "highest_NQR_line_MHz": 0.354}, "V2": {"Vzz_1e21_V_per_m2": -3.25, "asymmetry": 0.85, "isotope": "51V", "quadrupole_coupling_size_MHz": 4.09, "highest_NQR_line_MHz": 0.808}, "V3": {"Vzz_1e21_V_per_m2": 2.48, "asymmetry": 0.1, "isotope": "51V", "quadrupole_coupling_size_MHz": 3.12, "highest_NQR_line_MHz": 0.668}, "V4": {"Vzz_1e21_V_per_m2": -1.34, "asymmetry": 0.65, "isotope": "51V", "quadrupole_coupling_size_MHz": 1.68, "highest_NQR_line_MHz": 0.344}, "V5": {"Vzz_1e21_V_per_m2": -2.18, "asymmetry": 0.88, "isotope": "51V", "quadrupole_coupling_size_MHz": 2.74, "highest_NQR_line_MHz": 0.539}, "Rh1": {"Vzz_1e21_V_per_m2": -1.12, "asymmetry": 0.7}, "Rh2": {"Vzz_1e21_V_per_m2": 0.39, "asymmetry": 0.7}, "Ga": {"Vzz_1e21_V_per_m2": -0.39, "asymmetry": 0.75, "Vzz_axis": "along c", "isotope": "69Ga", "quadrupole_coupling_size_MHz": 1.63, "highest_NQR_line_MHz": 0.888}}}, "ground_state": {"method": "r²SCAN", "program": "dft", "energy_above_hull_meV_per_atom": 5, "magnetic_order": "none"}, "notes_on_the_results": {"notes": ["By Löwdin's projections, Ga's p orbital along the axis of Vzz holds 0.99 electrons, and the two across it 0.98 each on average. These counts move charge from anions to cations, so they compare only between sites with like neighbours, and to about 0.03 electron. In our tests an imbalance of under 0.2 electron followed the gradient poorly.", "At V1, V2, V3, V4, V5, Rh1 and Rh2, a coarser mesh of k-points may change the gradient by up to a quarter, or by 0.04 × 10²¹ V/m² where it is small.", "Where the asymmetry is near 1, Vzz's sign and axis say little."]}, "run_times": {"this_property": ["r²SCAN single point with electric field gradients, 2 runs (16 atoms): 13 s (448 k-points) and 53 s (900 k-points) on 16 vCPUs.", "r²SCAN single point (16 atoms, 448 k-points): 31 s on 16 vCPUs (Intel Xeon).", "Together these used 26 vCPU-minutes."]}}